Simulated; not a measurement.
{"formula": "Na3FeF6", "space_group": "P2_1/c", "property": "magnetic ordering temperature, exchange couplings and magnons", "method": {"name": "r²SCAN+U (U = 2.5 eV on Fe) fit to collinear orders' energies, with a classical Monte Carlo", "program": "The DFT code and UppASD 6.0.2", "known_error": "On oxides and fluorides with a U it was mostly too low, and came within a quarter of the measured ordering temperature for 7 of 9 in our first test but only 1 of 11 in a second, where it gave 0.1 to 2 times the measured one, and it was far too high for a ferromagnetic iodide."}, "notes": ["These values belong to the calculated collinear order, which may well not be the real one, and another order would have others.", "The couplings are from the energies of collinear orders, with the relaxed crystal held. 17 runs were made, in cells of up to 40 atoms. The k-meshes have 18 to 36 points.", "The model leaves out anisotropy, which can hold a collinear order against a small gain.", "The Curie–Weiss temperature is much rougher than an ordering temperature, and can have the wrong sign where couplings compete.", "A coupling's neighbours are the number of such pairs that an atom of its first site has, on average.", "With the same couplings, quantum spins S would have mean-field and Curie–Weiss temperatures (S + 1)/S times as large as these classical ones.", "With a U the couplings and magnons may still be too strong. Classical spins order too low, which can hide that in the temperature.", "The remaining notes are on the crystal's structure and ground state.", "In our tests on five chlorides and bromides, the gap in r²SCAN with a U was up to 1.5 eV too narrow. We have tested no fluoride, whose gap may be several eV too narrow.", "r²SCAN+U can choose the wrong magnetic order, or give one to a crystal that really has none."], "caution": "Some of these results are doubtful; see the notes after them.", "values": {"neel_temperature_K": null, "mean_field_temperature_K": null, "curie_weiss_temperature_K": -1.3, "model_keeps_the_order": false, "magnon_bandwidth_meV": null, "mean_spins_with_what_they_induce_μB": {"Fe": 5.0}, "chief_couplings": [{"pair": "Fe–Fe", "distance_Å": 5.45, "neighbours": 2, "spins": "parallel", "J_meV": -0.01}, {"pair": "Fe–Fe", "distance_Å": 5.56, "neighbours": 4, "spins": "opposed", "J_meV": -0.01}, {"pair": "Fe–Fe", "distance_Å": 5.61, "neighbours": 4, "spins": "opposed", "J_meV": -0.04}, {"pair": "Fe–Fe", "distance_Å": 5.73, "neighbours": 2, "spins": "parallel", "J_meV": -0.06}, {"pair": "Fe–Fe", "distance_Å": 7.9, "neighbours": 4, "spins": "parallel", "J_meV": 0.0}]}, "structure": {"cell": {"a": 5.453, "b": 5.727, "c": 9.543, "beta": 124.14}, "sites": [["Na", "2a", 0, 0, 0], ["Na", "4e", 0.2237, 0.0622, 0.7437], ["Fe", "2d", 0.5, 0, 0.5], ["F", "4e", 0.1565, 0.1786, 0.4459], ["F", "4e", 0.2562, 0.7193, 0.4252], ["F", "4e", 0.3945, 0.0589, 0.2717]], "relaxed_in": "r²SCAN+U (U = 2.5 eV on Fe)", "starting_structure": "a measured one from the Crystallography Open Database"}, "ground_state": {"method": "r²SCAN+U", "program": "dft", "energy_above_hull_meV_per_atom": 0, "magnetic_order": "antiferromagnetic", "kind_of_order_is_decided_in_this_method": false}, "notes_on_the_results": {"notes": ["They are fitted to E = −Σ J e·e over pairs of unit vectors, so a positive J favours parallel spins. There are 6 couplings, out to 7.9 Å, which take in those of longer bonds. The fit misses the energies by 0.00 meV per spin, where those energies span 0.24 meV per spin. One of the orders lies 0.05 meV per spin below the calculated order.", "All of one atom's couplings add up to: Fe +0.04 meV. In such a sum each counts as positive where it favours this order. In the model, parallel spins lie 0.19 meV per spin above this order, with the structure held.", "Cooled in UppASD, the model ends in a spiral or canted state, 0.06 meV per spin below this order. That gain is 74.8% of the cooled state's energy. In that state the Fe–Fe pairs at 5.61 Å that are opposed in this order have a mean cosine of −0.22, and the Fe–Fe pairs at 5.73 Å that are parallel in this order have a mean cosine of −0.90.", "In a classical Monte Carlo (UppASD) the cooled state orders at 0.20 K, against 0.59 K in mean field. Since that state isn't the collinear order that was calculated, neither of its temperatures is given as a value. In one direction its order has next to no stiffness, since its layers or chains are hardly coupled or since couplings cancel, and a lone layer or chain of such spins never quite orders. So the Monte Carlo's figure is only an estimate: the temperature at which the order spreads across the finite sample that was simulated, or across one of its layers. Whether and where the real crystal orders would depend on its anisotropy and on quantum fluctuations, which are left out.", "The remaining notes are on the crystal's structure and ground state.", "The crystal's relaxation began in space group P2_1 with 20 atoms in the primitive cell, and ended within 0.03 Å of the higher symmetry of space group P2_1/c.", "The magnetic order is undecided, since the lowest states are too close to rank with confidence."]}, "run_times": {"this_property": ["r²SCAN+U single point, 16 runs (spin-polarised): from 13 s (20 atoms, 36 k-points) to 22 s (40 atoms, 3×3×3 k-mesh) on 16 vCPUs (AMD EPYC), summing to 4.8 min.", "r²SCAN+U single point (20 atoms, 36 k-points, spin-polarised): 20 s on 4 vCPUs (AMD EPYC).", "UppASD, classical Heisenberg Monte Carlo temperature scan with the model's ground state (2 spins and 16 couplings per cell, supercells of some thousands of spins): 25 s on 16 vCPUs (AMD EPYC).", "Together these used 85 vCPU-minutes."]}}